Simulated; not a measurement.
{"formula": "BaSr2Mg2", "space_group": "P4/mbm", "property": "electric field gradients and quadrupole couplings", "method": {"name": "r²SCAN", "program": "dft", "known_error": "In our tests on 74 crystals, 83 quadrupole couplings of various elements lay typically 10% from the measured ones, and within 25% four times in five, though small ones can be far off."}, "notes": ["The gradients are for atoms at rest. Vzz is the tensor's principal value of largest size. A coupling is the size of eQVzz/h, for the isotope's tabulated quadrupole moment Q (Stone, IAEA, INDC(NDS)-0833, 2021)."], "caution": "Some of these results are doubtful; see the notes after them.", "structure": {"cell": {"a": 9.375, "c": 5.059}, "sites": [["Ba", "2a", 0, 0, 0], ["Sr", "4h", 0.1684, 0.6684, 0.5], ["Mg", "4g", 0.3815, 0.8815, 0]], "relaxed_in": "r²SCAN", "starting_structure": "a calculated one from the Alexandria database"}, "values": {"sites": {"Ba": {"Vzz_1e21_V_per_m2": 2.02, "asymmetry": 0.0, "isotope": "137Ba", "quadrupole_coupling_size_MHz": 11.5, "highest_NQR_line_MHz": 5.76}, "Sr": {"Vzz_1e21_V_per_m2": 3.26, "asymmetry": 0.27, "isotope": "87Sr", "quadrupole_coupling_size_MHz": 24.1, "highest_NQR_line_MHz": 3.99}, "Mg": {"Vzz_1e21_V_per_m2": -0.38, "asymmetry": 0.47, "Vzz_axis": "at right angles to c (towards a neighbouring Mg)", "isotope": "25Mg", "quadrupole_coupling_size_MHz": 1.85, "highest_NQR_line_MHz": 0.533}}}, "ground_state": {"method": "r²SCAN", "program": "dft", "energy_above_hull_meV_per_atom": 72, "magnetic_order": "none"}, "notes_on_the_results": {"notes": ["At Ba and Sr, a coarser mesh of k-points may change the gradient by up to a quarter, or by 0.04 × 10²¹ V/m² where it is small."]}, "run_times": {"this_property": ["r²SCAN single point with electric field gradients, 2 runs (10 atoms): 7 s (448 k-points) and 9 s (900 k-points) on 16 vCPUs (AMD EPYC)."]}}